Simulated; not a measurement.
{"formula": "NbSbO4", "space_group": "Pna2_1", "property": "point defect", "of": {"defect": "O vacancy", "site": ["O", "4a", 0.0768, 0.7025, 0.4361]}, "method": {"name": "DD-RSH-CAM supercell at one k-point, with the atoms held where r²SCAN left them after a search in PBEsol, and corrected for its size", "program": "VASP 6.6.1, with our DFT code for the band gap and the permittivities, and pydefect 0.10.1 for the correction", "known_error": "Seven anion vacancies' levels were 0.2 eV from measured ones on average."}, "notes": ["The remaining notes are on the crystal's structure and ground state.", "The gap in r²SCAN is typically 20 to 30% too narrow, by our tests."], "caution": "Some of these results are doubtful; see the notes after them.", "values": {"host_band_gap_eV": 4.3, "stable_charges": [2, 1, 0], "further_charges_may_be_stable": true, "transition_levels": [{"charges": "+2/+1", "above_valence_band_eV": 3.3, "below_conduction_band_eV": 1.0}, {"charges": "+1/0", "above_valence_band_eV": 3.33, "below_conduction_band_eV": 0.96}]}, "structure": {"cell": {"a": 5.567, "b": 4.93, "c": 11.915}, "sites": [["Nb", "4a", 0.1066, 0.014, 0], ["Sb", "4a", 0.0405, 0.4521, 0.253], ["O", "4a", 0.0768, 0.7025, 0.4361], ["O", "4a", 0.138, 0.2188, 0.5373], ["O", "4a", 0.1474, 0.8343, 0.8359], ["O", "4a", 0.1729, 0.1667, 0.1462]], "relaxed_in": "r²SCAN", "starting_structure": "a measured one from the Crystallography Open Database"}, "ground_state": {"method": "r²SCAN", "program": "our DFT code", "energy_above_hull_meV_per_atom": 0, "magnetic_order": "none"}, "notes_on_the_results": {"notes": ["Charges from +2 to −2 were calculated, in a supercell of 96 atoms whose images lie 11.1 Å apart. There, at one mean-value k-point, away from Γ, VASP relaxed twelve defect structures with PBEsol, and then, with r²SCAN, the best at each charge that the defect held. A relaxation stops, often at its first step in the second functional, once it is predicted to gain under 4 meV more in the first or 8 meV in the second, and that gain is counted. One that runs out of steps may have up to 50 meV left. The size correction (after Kumagai and Oba) uses a static permittivity of 28 to 127 by axis. Of three sites it is on the one that is lowest at a charge of +2, by 0.28 and 0.53 eV in PBEsol. Its other charges were started only there, and on another site its levels may differ. Of the four sites that O has, only three were calculated.", "VASP then ran DD-RSH-CAM on four of the defect's structures and on the perfect cell, with the atoms held. Those are the states that were stable in r²SCAN or might become so, and the hybrid hasn't tested any other charge. The valence-band top is the perfect cell's highest level, moved by r²SCAN's step from its k-point to the true top, and the gap of 4.3 eV is DD-RSH-CAM's by our DFT code. These values leave out spin–orbit coupling, which narrows the ground state's gap by 0.02 eV. DD-RSH-CAM's share of exact exchange falls from 100% at short range to 18% at long range, which is the inverse of the crystal's electronic permittivity, and is half way between at 0.4 Å. Where a band edge is made of d levels whose shell isn't full, DD-RSH-CAM's gap can be far too wide: by 1 to 3 eV in the monoxides from MnO to NiO (Liu et al., 2020, J. Phys.: Condens. Matter 32, 015502). In our tests it is 0.7 eV too wide in TiO₂, whose shell is empty, and in LiCoO₂, whose cobalt has no moment, it is 6.5 eV where HSE06 gives 4.2.", "As the Fermi level rises through the gap, the defect's charge goes from +2 to +1, then 0. (+2/+1) lies 3.30 eV above the valence-band top and 1.00 eV below the conduction-band bottom. (+1/0) lies 3.33 eV above the valence-band top and 0.96 eV below the conduction-band bottom. No negative state was found to be stable in the gap.", "Counting from the valence-band top, the study from r²SCAN's energies, in HSE06's gap of 3.7 eV, has (+2/0) at 2.95 eV. That puts (+2/0) 0.78 eV below HSE06's conduction-band bottom.", "At a charge of +2, its 2 nearest Nb (at first 1.89 to 2.13 Å away) move by 0.2 to 0.5 Å outwards. At a charge of +1, with one unpaired electron and 48% of the atoms' spin on two Nb, its 2 nearest Nb (at first 1.89 to 2.13 Å away) move by 0.1 to 0.5 Å outwards. At a charge of 0, its 2 nearest Nb (at first 1.89 to 2.13 Å away) move by up to 0.3 Å outwards.", "At a charge of +1, DD-RSH-CAM leaves a force of 1.0 eV/Å, net of any in the perfect cell, on an atom, so that state might gain up to some tenths of an eV by relaxing.", "At a charge of −1, r²SCAN's own state would be stable. It is left out, since this method can't put a further electron's energy on the same footing as the trapped first one's, so the defect may well turn negative.", "The charge +1 is stable by only 0.02 eV, which is within this method's error, so it may not be stable at all."]}, "run_times": {"this_property": ["Our DFT code, r²SCAN DFPT permittivity and Born charges with their ground state (24 atoms, 24 k-points, further k-points of its own for the field's response): 39 s on 16 vCPUs (AMD EPYC).", "Our DFT code, RPA@r²SCAN dielectric matrix at one q-point with its ground state (24 atoms, 4 k-points, 1,364 empty bands, 150 eV screening cutoff): 2.0 min on 16 vCPUs (AMD EPYC).", "Our DFT code, DD-RSH-CAM single point (24 atoms, 24 k-points): 1.8 min on 16 vCPUs (AMD EPYC).", "Our DFT code, DD-RSH-CAM's screened stand-in single point with band energies (24 atoms, 24 k-points, bands at 1 k-point): 1.9 min on 16 vCPUs (AMD EPYC).", "Our DFT code, r²SCAN single point (24 atoms, 24 k-points): 15 s on 4 vCPUs (AMD EPYC).", "Our DFT code, HSE06 single point (24 atoms, 24 k-points): 84 s on 16 vCPUs (AMD EPYC).", "Our DFT code, HSE06 single point with band energies (24 atoms, 24 k-points, bands at 1 k-point): 95 s on 16 vCPUs (AMD EPYC).", "Our DFT code, r²SCAN single point with band energies (24 atoms, 64 k-points, bands at 4 k-points): 27 s on 4 vCPUs (AMD EPYC).", "Our DFT code, r²SCAN DFPT Γ-point phonons, permittivity and Born charges with their ground state (24 atoms, 24 k-points, further k-points of its own for the field's response): 3.2 min on 16 vCPUs (Intel Xeon).", "Our DFT code, r²SCAN DFPT Γ-point phonons with their ground state (24 atoms, 120 k-points): 7.3 min on 16 vCPUs (Intel Xeon).", "pydefect, finite-size charge corrections, 21 runs: 2 to 14 s each on 4 vCPUs, summing to 87 s.", "Its runs, timed or not, include those on the perfect crystal, and the semilocal search for the defect's structures."]}}